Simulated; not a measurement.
{"formula": "TlCl", "space_group": "Cmcm", "property": "spin–orbit splittings at the band edges", "method": {"name": "r²SCAN with spin–orbit coupling", "program": "dft", "known_error": "In our tests on 11 semiconductors with no atom heavier than tellurium, r²SCAN's split-off energies were typically 5% under the measured ones (in Carrier and Wei, arXiv:cond-mat/0403409), while its gaps are usually too narrow, and its spin splittings have had only one test against measurement (Sakano et al., arXiv:1205.3005)."}, "notes": ["The bands, and so the gap, were made self-consistent with spin–orbit coupling, with no atom moved.", "The crystal has an inversion, which with time reversal keeps every level twofold, so no band's spins are split.", "Coordinates of k are in the reciprocal axes of the conventional cell.", "The remaining notes are on the crystal's structure and ground state.", "A real form can lie above another if it is made at high pressure or temperature. DFT can also misrank two forms, as r²SCAN puts rutile above anatase, and hcp Co above bcc.", "Without spin–orbit coupling, the gap in r²SCAN+rVV10 of a halide of Tl or Pb is typically about 10% too narrow.", "With spin–orbit coupling a gap in r²SCAN+rVV10 is usually too narrow, so it needn't be nearer the real one than the gap without."], "structure": {"cell": {"a": 4.131, "b": 11.875, "c": 4.788}, "sites": [["Tl", "4c", 0, 0.1107, 0.25], ["Cl", "4c", 0, 0.3606, 0.25]], "relaxed_in": "r²SCAN+rVV10", "starting_structure": "a calculated one from the Materials Project"}, "values": {"r²SCAN_gap_without_the_coupling_eV": 2.64, "r²SCAN_gap_with_the_coupling_eV": 2.39, "valence_top_at": "near k = (0, 1, 0.41)", "conduction_bottom_at": "near k = (0.44, 0, 0)", "valence_spin_splitting_meV": 0, "valence_spin_splitting_coefficient_α_eV_Å": 0, "conduction_spin_splitting_meV": 0, "conduction_spin_splitting_coefficient_α_eV_Å": 0}, "measured": ["Measured on TlCl (Pm-3m): band gap 3.2 eV (single crystal, luminescence excitation spectra).", "Measured on TlCl (cubic, Pm-3m): band gap 3.2 eV."], "ground_state": {"method": "r²SCAN+rVV10", "program": "dft", "energy_above_hull_meV_per_atom": 14, "magnetic_order": "none"}, "notes_on_the_results": {"notes": ["Without the coupling, neither edge is a threefold level that lies clear of the other bands, so no split-off energy is given.", "The remaining notes are on the crystal's structure and ground state.", "The crystal lies 14 meV per atom above another structure of this formula, a measured one (COD 9008794) in space group Pm-3m."]}, "run_times": {"this_property": ["r²SCAN single point, 2 runs (4 atoms): 7 s (72 k-points) and 9 s (320 k-points) on 4 vCPUs.", "r²SCAN single point with band energies, 2 runs (4 atoms, 72 k-points): 7 s (bands at 16 k-points) and 9 s (bands at 105 k-points) on 4 vCPUs (AMD EPYC).", "r²SCAN+SOC single point with band energies (4 atoms, 72 k-points, with a search for the band edges over many further k-points): 5 s on 16 vCPUs (AMD EPYC).", "Together these used 3.5 vCPU-minutes."]}}